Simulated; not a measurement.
{"material": "amorphous Nb₃₅La₃₄Zr₃₁ oxide", "family": "amorphous high-κ oxides", "design": {"base": "La", "second": "Nb", "second_percent": 35, "third": "Zr", "third_percent": 31, "fourth": null, "fourth_percent": 0, "nitrogen": 0}, "nominal_atomic_percent": {"La": 11.31, "Nb": 11.65, "O": 66.72, "Zr": 10.32}, "method": "One cell of this glass, which learned potentials quenched from the melt and DFT then relaxed. One cell's values scatter about the glass's. Springs kept the hot anions from pairing. So fast a quench leaves more disorder than a real glass has, and the composition may really crystallise or unmix. VASP then calculated the cells in r²SCAN+rVV10 at one k-point, without spin. A cell counts as relaxed if no force is over 0.15 eV/Å. A learned potential proposes how the ions follow a strain or a field, and directions in which it slides are pinned. That can leave one cell's modulus a fifth too high. The moduli are Voigt's averages, an upper bound. Neighbours are counted within 1.32 times the cation's usual distance to its three nearest anions, and their means are over the cations. The mean bond length averages each kind of bond's median. The formation energy is from the elements' crystals and molecules, whose runs had their own cutoff and k-meshes, with no correction. The electrons' responses are plain r²SCAN's. The spectrum is of independent electrons on a finer mesh, with the empty bands raised by HSE06's shift. Tauc's line is fitted where α is 30,000 to 200,000 per cm, and no gap is given where it ends well below the cells' lowest transitions. The index is at 633 nm, from ε∞ in a finite field, with that spectrum's dispersion.", "check_against_measurements": {"summary": "Against measurements on dense films and bulk glasses of oxides and oxynitrides, this method's mean error, and its root-mean-square error in a change, were: density 1% low and 5% (45 cases); Young's modulus 18% low and 21% (29 cases); index 1% high and 3% (34 cases); dielectric constant κ 3% low and 37% (76 cases); Tauc gap 13% low and 23% (31 cases, and 1 with no value). Over amorphous materials of all sorts, they were 1% high and 2% for 50 bond lengths, and 1% high and 13% for 53 coordination numbers. No formation energy or thermal conductivity was compared.", "properties": {"density": {"bar": "met", "least_change_taken_as_resolved": "12%"}, "Young's modulus": {"bar": "missed, with an error in a change of 21% (23% among films), against a bar of 11% and 64% for predicting no change", "least_change_taken_as_resolved": "26%"}, "refractive index": {"bar": "missed, with an error in a change of 4.1% among films, against a bar of 3.5% and 19% for predicting no change", "least_change_taken_as_resolved": "7%"}, "dielectric constant κ": {"bar": "missed, with an error in a change of 37% (45% among films), against a bar of 15% and 90% for predicting no change", "least_change_taken_as_resolved": "57%"}, "Tauc gap": {"bar": "missed, with an error in a change of 23%, against a bar of 9% and 39% for predicting no change", "least_change_taken_as_resolved": "26%"}, "mean bond length": {"bar": "missed, with an error in a change of 2.7% among films, against a bar of 2% and 22% for predicting no change", "least_change_taken_as_resolved": "4%"}, "mean coordination number": {"bar": "missed, with an error in a change of 13% (15% among films), against a bar of 10% and 69% for predicting no change", "least_change_taken_as_resolved": "17%"}}}, "known_limit": "In the comparison with measurements, five of nine films with much La or Zr had a calculated κ of 1.6 to 1.8 times the measured one, though two of LaLuO₃ had a third too little. So a rise in κ that comes from adding either may not be real.", "atoms_in_the_cell": {"La": 12, "Nb": 12, "O": 68, "Zr": 10}, "density_g_per_cm3": 5.489, "youngs_modulus_gpa": 88.637, "mean_coordination": 6.588, "mean_bond_length_angstrom": 2.237, "formation_energy_ev_per_atom": -3.433, "static_dielectric_constant": 21.964, "refractive_index": 2.127, "tauc_gap_ev": 4.741, "bulk_modulus_gpa": 77.843, "shear_modulus_gpa": 33.825, "electronic_dielectric_constant": 4.353, "hse06_gap_between_levels_at_gamma_ev": 4.781, "failures": [], "structure_from_the_learned_potential": {"cubic_cell_side_angstrom": 11.339, "positions_angstrom": {"La": [[6.399, 0.509, 10.615], [10.408, 6.587, 6.352], [4.535, 1.945, 7.398], [0.637, 8.543, 10.475], [9.162, 8.885, 3.786], [1.195, 2.575, 1.947], [8.785, 2.184, 1.918], [0.639, 6.535, 2.436], [6.99, 4.341, 9.966], [7.026, 3.312, 5.003], [0.872, 2.277, 8.042], [6.033, 11.244, 4.108]], "Nb": [[8.122, 1.283, 7.621], [2.19, 0.454, 5.424], [2.991, 0.594, 10.118], [3.915, 6.663, 11.078], [10.405, 0.771, 10.508], [6.697, 7.952, 5.945], [3.207, 8.993, 1.956], [8.863, 6.921, 10.739], [10.937, 4.601, 10.759], [2.518, 4.261, 5.378], [5.22, 3.365, 1.72], [5.056, 5.335, 6.777]], "O": [[7.545, 10.199, 2.444], [2.752, 7.761, 7.301], [10.666, 10.497, 9.547], [2.157, 9.431, 3.476], [9.784, 6.534, 3.21], [5.264, 9.386, 7.488], [4.068, 0.811, 0.204], [3.046, 7.216, 3.172], [9.937, 1.71, 8.91], [4.521, 7.82, 9.819], [6.803, 7.454, 3.053], [0.25, 7.127, 8.367], [4.528, 3.737, 5.463], [6.269, 4.112, 7.449], [6.484, 9.474, 10.849], [1.114, 4.894, 6.571], [4.9, 8.218, 4.919], [4.564, 11.334, 9.057], [0.783, 7.207, 4.855], [8.996, 2.558, 6.376], [3.503, 6.005, 5.323], [8.704, 0.693, 11.317], [2.34, 6.235, 10.115], [2.526, 0.413, 7.575], [9.276, 11.326, 6.67], [5.756, 6.908, 7.53], [6.47, 2.755, 0.403], [4.785, 7.533, 1.364], [2.312, 9.909, 5.949], [1.756, 4.262, 3.742], [8.296, 5.11, 0.64], [10.484, 10.782, 3.93], [0.402, 1.014, 6.045], [10.622, 2.324, 3.38], [2.401, 2.494, 6.086], [2.366, 9.938, 9.6], [8.32, 7.724, 1.053], [0.697, 4.333, 9.314], [7.252, 9.563, 5.19], [9.339, 5.213, 9.687], [3.178, 2.273, 9.297], [2.353, 7.646, 0.743], [6.646, 1.255, 6.421], [3.526, 4.76, 7.73], [4.915, 5.107, 11.13], [6.117, 5.884, 5.173], [9.443, 8.333, 9.716], [10.221, 8.777, 6.419], [5.77, 4.998, 2.548], [7.759, 10.909, 8.673], [10.765, 6.561, 0.025], [10.361, 2.91, 0.038], [7.794, 8.388, 7.621], [1.048, 1.178, 10.265], [5.755, 2.198, 3.053], [7.026, 2.12, 9.005], [8.261, 7.138, 5.376], [4.855, 9.919, 2.252], [11.105, 0.548, 1.139], [0.744, 4.643, 0.987], [8.266, 4.06, 3.292], [2.141, 10.217, 1.022], [3.437, 3.272, 1.594], [1.743, 0.734, 3.605], [8.125, 1.265, 4.025], [11.116, 8.816, 1.962], [7.122, 6.79, 9.948], [4.085, 0.608, 5.353]], "Zr": [[9.99, 1.194, 4.93], [0.542, 10.562, 2.457], [2.549, 7.996, 5.147], [8.076, 5.847, 2.462], [6.305, 8.56, 9.01], [9.388, 9.699, 7.938], [6.566, 8.855, 1.439], [3.32, 9.81, 7.836], [4.961, 6.625, 3.571], [1.89, 6.072, 8.197]]}}, "structure_relaxed_by_dft": {"cubic_cell_side_angstrom": 11.31, "positions_angstrom": {"La": [[6.377, 0.506, 10.621], [10.363, 6.503, 6.185], [4.547, 1.924, 7.404], [0.615, 8.555, 10.496], [9.178, 8.854, 3.777], [1.165, 2.579, 1.932], [8.75, 2.053, 1.969], [0.695, 6.534, 2.406], [6.948, 4.354, 9.939], [6.989, 3.281, 5.028], [0.93, 2.283, 8.054], [6.036, 11.147, 4.188]], "Nb": [[8.109, 1.225, 7.632], [2.2, 0.432, 5.444], [2.996, 0.549, 10.13], [3.916, 6.83, 10.919], [10.387, 0.778, 10.482], [6.669, 7.865, 5.909], [3.229, 9.028, 1.956], [8.806, 6.933, 10.722], [10.869, 4.604, 10.747], [2.493, 4.228, 5.376], [5.187, 3.248, 1.775], [4.985, 5.329, 6.782]], "O": [[7.555, 10.21, 2.455], [2.751, 7.704, 7.273], [10.654, 10.493, 9.504], [2.191, 9.449, 3.496], [9.813, 6.466, 3.224], [5.314, 9.377, 7.34], [4.1, 0.795, 0.234], [3.048, 7.233, 3.13], [9.908, 1.723, 8.894], [4.487, 8.065, 9.675], [6.766, 7.401, 3.045], [0.125, 7.131, 8.227], [4.529, 3.708, 5.48], [6.205, 4.115, 7.485], [6.517, 9.485, 10.86], [1.028, 4.816, 6.527], [4.88, 8.191, 4.88], [4.589, 11.207, 9.08], [0.827, 7.165, 4.816], [8.939, 2.539, 6.397], [3.474, 5.964, 5.271], [8.683, 0.659, 11.281], [2.279, 6.467, 10.008], [2.563, 0.386, 7.601], [9.303, 11.281, 6.705], [5.724, 6.9, 7.507], [6.439, 2.766, 0.419], [4.781, 7.585, 1.279], [2.33, 9.867, 5.99], [1.762, 4.229, 3.725], [8.25, 5.146, 0.639], [10.472, 10.762, 3.943], [0.417, 1.011, 6.089], [10.581, 2.322, 3.418], [2.412, 2.459, 6.086], [2.322, 9.932, 9.603], [8.344, 7.725, 1.106], [0.684, 4.369, 9.307], [7.297, 9.472, 5.189], [9.274, 5.218, 9.671], [3.213, 2.236, 9.308], [2.368, 7.702, 0.733], [6.636, 1.195, 6.43], [3.412, 4.748, 7.668], [4.841, 5.251, 10.867], [6.053, 5.863, 5.168], [9.407, 8.355, 9.72], [10.149, 8.753, 6.24], [5.673, 4.923, 2.528], [7.695, 10.756, 8.618], [10.728, 6.552, 0.019], [10.317, 2.905, 0.063], [7.829, 8.273, 7.567], [1.064, 1.179, 10.289], [5.726, 2.094, 3.106], [7.012, 2.089, 8.991], [8.225, 6.998, 5.321], [4.878, 9.925, 2.272], [11.05, 0.558, 1.171], [0.744, 4.646, 0.97], [8.183, 4.006, 3.264], [2.165, 10.273, 1.032], [3.41, 3.206, 1.558], [1.738, 0.75, 3.628], [8.117, 1.219, 4.08], [11.142, 8.805, 1.944], [7.083, 6.858, 9.921], [4.078, 0.603, 5.346]], "Zr": [[9.987, 1.191, 4.976], [0.558, 10.562, 2.476], [2.576, 7.994, 5.132], [8.082, 5.824, 2.49], [6.372, 8.694, 8.941], [9.418, 9.583, 7.859], [6.591, 8.848, 1.447], [3.369, 9.723, 7.868], [4.927, 6.578, 3.528], [1.773, 6.075, 8.145]]}}, "run_times": ["melt and quench on the learned potential PET-MAD-S 1.6 (with VASP's single points, to correct its pressure), 6 runs (96 to 102 atoms): 7,508 to 12,985 s each on 4 vCPUs (AMD EPYC).", "r²SCAN+rVV10 relaxation in VASP, 6 runs (96 to 102 atoms): 638 to 3,351 s each on 16 vCPUs (AMD EPYC, Intel Xeon).", "r²SCAN response to a field in VASP, 4 runs (96 to 102 atoms): 2,077 to 5,948 s each on 16 vCPUs (AMD EPYC, Intel Xeon).", "r²SCAN+rVV10 force constants in VASP, 4 runs (96 to 102 atoms): 1,009 to 2,380 s each on 16 vCPUs (AMD EPYC, Intel Xeon).", "r²SCAN+rVV10 elastic constants in VASP, 6 runs (96 to 102 atoms): 1,149 to 2,209 s each on 16 vCPUs (AMD EPYC, Intel Xeon).", "HSE06 levels in VASP, 4 runs (96 to 102 atoms): 482 to 623 s each on 16 vCPUs (AMD EPYC, Intel Xeon).", "r²SCAN optical spectrum in VASP, 4 runs (96 to 102 atoms): 1,052 to 1,597 s each on 16 vCPUs (AMD EPYC, Intel Xeon)."]}